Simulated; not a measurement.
{"formula": "Ru2TiSn", "space_group": "Fm-3m", "property": "electronic permittivity and Born charges", "method": {"name": "HSE06 perturbation theory, with the ions held, on the structure from r²SCAN", "program": "dft", "known_error": "In our tests of HSE06 on 19 crystals without moments, the electronic permittivity was typically 2% from the measured one, and at worst 35% too low."}, "notes": ["The indices and the reflectance, at normal incidence, hold well below the gap and above the vibrations, and the polarisability is by Clausius and Mossotti's relation.", "The structure's stability wasn't tested in HSE06.", "The remaining notes are on the crystal's structure and ground state.", "The ground state's two gaps alone don't show whether spin–orbit coupling has inverted the bands.", "In an intermetallic compound, boride, carbide or silicide of a transition metal, the gap in r²SCAN can be too wide as well as too narrow."], "caution": "Some of these results are doubtful; see the notes after them.", "structure": {"cell": {"a": 6.252}, "sites": [["Ru", "8c", 0.25, 0.25, 0.25], ["Ti", "4a", 0, 0, 0], ["Sn", "4b", 0.5, 0.5, 0.5]], "relaxed_in": "r²SCAN", "starting_structure": "a calculated one from the Materials Cloud three-dimensional crystals database, as copied in the data set Massive Atomic Diversity"}, "values": {"electronic_permittivity": 24.0, "refractive_index": 4.9, "principal_refractive_indices": [4.901, 4.901, 4.901], "birefringence": 0.0, "reflectance_below_the_gap": 0.437, "electronic_polarisability_Å3_per_formula_unit": 12.9, "electronic_permittivity_tensor": [[24.0, 0, 0], [0, 24.0, 0], [0, 0, 24.0]], "born_charges_e": [{"site": "Ru", "mean": -5.08}, {"site": "Ti", "mean": 5.85}, {"site": "Sn", "mean": 4.3}]}, "ground_state": {"method": "r²SCAN", "program": "dft", "energy_above_hull_meV_per_atom": 0, "magnetic_order": "none"}, "notes_on_the_results": {"notes": ["Where the gap without exact exchange is narrow or closed, as it is here, HSE06's electronic permittivity can be far off.", "Spin–orbit coupling may invert the bands, and these values, which leave it out, could then be far off."]}, "run_times": {"this_property": ["HSE06 single point (4 atoms, 5×5×5 k-mesh): 5 s on 16 vCPUs (AMD EPYC).", "HSE06 DFPT permittivity and Born charges with their ground state (4 atoms, 5×5×5 k-mesh, 8×8×8 non-uniform k-mesh for the field's response in a reduced basis, 3×3×3 k-mesh for the exact exchange in that response): 86 s on 16 vCPUs (AMD EPYC).", "Together these used 24 vCPU-minutes."]}}